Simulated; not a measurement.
{"formula": "Ru5ZnSi4", "space_group": "P4/mmm", "property": "electric field gradients and quadrupole couplings", "method": {"name": "r²SCAN", "program": "dft", "known_error": "In our tests on 74 crystals, 83 quadrupole couplings of various elements lay typically 10% from the measured ones, and within 25% four times in five, though small ones can be far off."}, "notes": ["The gradients are for atoms at rest. Vzz is the tensor's principal value of largest size. A coupling is the size of eQVzz/h, for the isotope's tabulated quadrupole moment Q (Stone, IAEA, INDC(NDS)-0833, 2021). A site's number counts its element's sites in the structure's order."], "values": {"sites": {"Ru1": {"Vzz_1e21_V_per_m2": -1.8, "asymmetry": 0.0, "isotope": "101Ru", "quadrupole_coupling_size_MHz": 20.0, "highest_NQR_line_MHz": 6.0}, "Ru2": {"Vzz_1e21_V_per_m2": -1.52, "asymmetry": 0.0, "isotope": "101Ru", "quadrupole_coupling_size_MHz": 16.9, "highest_NQR_line_MHz": 5.07}, "Ru3": {"Vzz_1e21_V_per_m2": 3.37, "asymmetry": 0.0, "isotope": "101Ru", "quadrupole_coupling_size_MHz": 37.5, "highest_NQR_line_MHz": 11.2}, "Zn": {"Vzz_1e21_V_per_m2": 1.46, "asymmetry": 0.0, "Vzz_axis": "along c (towards a neighbouring Si)", "isotope": "67Zn", "quadrupole_coupling_size_MHz": 4.32, "highest_NQR_line_MHz": 1.3}, "Si1": {"Vzz_1e21_V_per_m2": 0.17, "asymmetry": 0.0}, "Si2": {"Vzz_1e21_V_per_m2": 0.05, "asymmetry": 0.0}}}, "structure": {"cell": {"a": 2.914, "c": 14.791}, "sites": [["Ru", "1a", 0, 0, 0], ["Ru", "2g", 0, 0, 0.1945], ["Ru", "2g", 0, 0, 0.3877], ["Zn", "1d", 0.5, 0.5, 0.5], ["Si", "2h", 0.5, 0.5, 0.0999], ["Si", "2h", 0.5, 0.5, 0.3013]], "relaxed_in": "r²SCAN", "starting_structure": "a calculated one from the Open Quantum Materials Database"}, "ground_state": {"method": "r²SCAN", "program": "dft", "energy_above_hull_meV_per_atom": 5, "magnetic_order": "none"}, "notes_on_the_results": {"notes": ["At Ru1, Ru2, Ru3, Si1 and Si2, a coarser mesh of k-points may change the gradient by up to a quarter, or by 0.04 × 10²¹ V/m² where it is small."]}, "run_times": {"this_property": ["r²SCAN single point with electric field gradients (10 atoms, 3,136 k-points): 15 s on 16 vCPUs (AMD EPYC).", "r²SCAN single point with electric field gradients (10 atoms, 1,452 k-points): 28 s on 4 vCPUs (AMD EPYC).", "Together these used 5.9 vCPU-minutes."]}}